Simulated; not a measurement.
{"formula": "Ca2AuAl", "space_group": "P2_1/m", "property": "Bader charges", "method": {"name": "r²SCAN, with Bader's analysis of the density", "program": "our DFT code", "known_error": "In our tests on over 100 crystals, our DFT code's and VASP's mean charges of an element differed by 0.01 e in the median, and by about 0.3 e at most, in perchlorates, where our DFT code's match a calculation with all the electrons."}, "notes": ["A Bader charge is not an oxidation state: in a salt it's usually smaller, and in an alloy it also counts how the atoms share the space.", "Our own script averages the atoms' charges, and gives any maximum of the density on a bond between two like atoms of a non-metal or metalloid to those atoms.", "Electrons between the atoms, as in an electride, count as an atom's unless the density has a maximum there.", "The values leave out spin–orbit coupling."], "values": {"mean_charges_e": {"Ca": 1.36, "Au": -2.4, "Al": -0.31}, "mean_basin_volumes_Å3": {"Ca": 16.3, "Au": 43.6, "Al": 31.9}}, "structure": {"cell": {"a": 5.933, "b": 4.336, "c": 8.737, "beta": 106.13}, "sites": [["Ca", "2e", 0.2066, 0.25, 0.4225], ["Ca", "2e", 0.727, 0.25, 0.9319], ["Au", "2e", 0.1631, 0.25, 0.7818], ["Al", "2e", 0.6523, 0.25, 0.2806]], "relaxed_in": "r²SCAN", "starting_structure": "a calculated one from the Alexandria database"}, "ground_state": {"method": "r²SCAN", "program": "our DFT code", "energy_above_hull_meV_per_atom": 61, "magnetic_order": "none"}, "run_times": {"this_property": ["Our DFT code, r²SCAN single point with Bader charges (8 atoms, 420 k-points): 13 s on 16 vCPUs (Intel Xeon)."]}}